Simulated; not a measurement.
{"formula": "Ti2Ir", "space_group": "I4/mmm", "property": "orbital make-up of the electronic states", "method": {"name": "r²SCAN, with Löwdin's projections of the states", "program": "our DFT code", "known_error": "In our tests on 61 crystals, our DFT code and VASP agreed within 0.05 eV on a centre and 1 point on a share nine times in ten, but another choice of orbitals often changes a share by 10 to 60% of itself, and typically moves a centre by 0.1 eV, or by 0.3 for an early metal's d and 0.7 for a metal's p."}, "notes": ["Our DFT code projects the states on free atoms' orbitals, made orthogonal by Löwdin's method, and our own script averages over energy, so counts and shares are approximate.", "A shell's centre is the mean energy of the middle 80% of its filled states, over all its element's atoms, and its marks are the means around their 10% and 90% points. Its count includes its share of the bonds, so a formally empty shell has one too.", "Energies are from the Fermi level, and states are counted down to −12 eV, or −17 for Ti 3d. A shell may have gaps between its marks, so its centre is a mean and needn't be a level. Weight in a distant band can pull a mark far out, and the centre too.", "Densities of states are of both spins, and are converged to about 5%, except beside narrow peaks and in dips. Those at the Fermi level are averaged over about 0.1 eV, so beside a steep edge they take in its tail.", "The rest of the states lies in shells that aren't named, such as most elements' outer s, or in no orbital, as between the atoms. Most metals' empty p shells aren't projected on, so their neighbours' counts and shares take in part of that weight.", "These states are calculated without spin–orbit coupling, which would split Ir 5d."], "caution": "The crystal's structure or ground state is in some doubt; see the notes after the results.", "structure": {"cell": {"a": 3.061, "c": 9.756}, "sites": [["Ti", "4e", 0, 0, 0.3378], ["Ir", "2a", 0, 0, 0]], "relaxed_in": "r²SCAN", "starting_structure": "a calculated one, made by putting other elements into a structure from the Materials Project or the Crystallography Open Database and relaxing it with the learned potential PET-OMat"}, "values": {"filled_shells": {"Ti 3d": {"electrons_per_atom": 2.9, "centre_eV": -1.78, "lower_mark_eV": -4.5, "upper_mark_eV": -0.5}, "Ir 5d": {"electrons_per_atom": 8.0, "centre_eV": -3.68, "lower_mark_eV": -5.0, "upper_mark_eV": -2.0}}, "states_at_the_fermi_level_per_eV_per_atom": 0.38, "mean_states_per_eV_per_atom_in_ranges_from_the_fermi_level": {"−1.5 to 0 eV": 0.95, "−0.3 to 0 eV": 0.46, "0 to 0.3 eV": 0.35, "0 to 1.5 eV": 1.01}, "shares_at_the_fermi_level_percent": {"Ti 3d": 66, "Ir 5d": 14, "the rest": 20}, "states_at_the_fermi_level_per_eV_per_atom_of_its_element": {"Ti 3d": 0.38, "Ir 5d": 0.16}}, "ground_state": {"method": "r²SCAN", "program": "our DFT code", "energy_above_hull_meV_per_atom": 0, "magnetic_order": "none"}, "notes_on_the_results": {"notes": ["Within 1.5 eV of the Fermi level the density of states, per eV and atom and averaged over about 0.1 eV, is highest (2.44) at +1.45 eV. Within 1.5 eV of the Fermi level it is lowest (0.27) at +0.35 eV.", "The remaining notes are on the crystal's structure and ground state.", "Learned potentials relaxed some other structures of this formula and put them higher, and DFT didn't calculate them, so one may still be lower."]}, "run_times": {"this_property": ["Our DFT code, r²SCAN single point with density of states (3 atoms, 12×12×12 k-mesh, 22×22×22 k-mesh for the density of states): 20 s on 4 vCPUs (AMD EPYC)."]}}